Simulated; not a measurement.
{"material": "amorphous SiO₂/largely crystalline HfO₂ with an oxide layer of 50% Ba and 50% Nb", "family": "dipole layers between amorphous silica and largely crystalline hafnia", "design": {"dopant": "Ba", "codopant": "Nb", "share": 50}, "added_cations_1e14_per_cm2": {"Ba": 3.63, "Nb": 3.63}, "method": "Learned potentials made this structure. NEP89 quenched the two films, and PET-MAD relaxed them, and then, with every mass set to 25 u, melted the middle of the stack at 5000 K, held it at 3200 K for 4.5 ps, cooled it to 1400 K in 9 ps and then to 100 K, and relaxed it. r²SCAN at 500 eV (PAW, Γ point, dipole correction) then relaxed it for up to 12 steps, towards 0.12 eV/Å. Atoms tagged 0 stayed where the potentials put them, and those tagged 2 moved as one body. The undoped stacks' and crystalline oxides' values were calculated beforehand in the DFT code, with the same PAW files. A threshold shift is the vacuum step of a blank, which is the same stack with a layer of HfO₂, less this stack's.", "check_against_measurements": "This method missed its check: for six elements, differences between mean shifts were 0.32 V off, where 0.25 was allowed and predicting no change gives 0.44. That supports a large change's direction, and not its size. The other quantities are unchecked. No measured shift was compared for Ba. No measured shift was compared for Nb.", "limits": "There is no silicon channel, gate metal or fixed charge, and the layer was put at the interface by hand. The potentials have no explicit long-range electrostatics. PET-MAD's energies favour large dipoles more than r²SCAN's do, so it probably exaggerates differences between layers. The slab's free faces can set its gap. The melt's height is fixed by an assumed volume for each oxide, which the added thickness mostly repeats.", "note": "This is one small glass. Its step scatters from glass to glass by 0.6 to 1.2 V, depending on the layer, so only the mean of many is a prediction. A state's shares are as the DFT code divides it among the atoms, and another division would give other shares.", "zero_of_the_shifts": "The blank only adds HfO₂ to HfO₂, which should shift nothing, yet its vacuum step lies 0.26 ± 0.05 V from that of the stack with no layer, for an unknown cause. So the zero of these shifts is unsure by about that much, and those from the blank were mostly more negative than the measured ones.", "threshold_shift_of_all_cells_V": {"mean": -0.804, "standard_error": 0.074, "cells": 128, "mean_from_the_stack_with_no_layer": -0.539}, "r2SCAN": {"vacuum_step_hafnia_less_silica_eV": 0.059, "slab_gap_eV": 3.691, "highest_filled_state_shares": {"O": 0.95, "Si": 0.0, "Hf": 0.05, "Nb": 0.0, "Ba": 0.0}, "lowest_empty_state_shares": {"O": 0.32, "Si": 0.01, "Hf": 0.01, "Nb": 0.65, "Ba": 0.0}, "threshold_shift_V": -1.9, "largest_force_left_eV_per_angstrom": 0.08, "dopants": {"Ba": {"effective_coordination_number": 5.79, "oxygen_bond_angstrom": 2.717, "share_of_its_oxygens_on_Si": 0.48, "share_of_its_oxygens_on_Hf": 0.29}, "Nb": {"effective_coordination_number": 4.41, "oxygen_bond_angstrom": 1.912, "share_of_its_oxygens_on_Si": 0.28, "share_of_its_oxygens_on_Hf": 0.39}}, "Si_O_Si_bridges": 43, "oxygens_on_one_Si": 9, "O_O_bonds": 0}, "structure_from_the_learned_potentials": {"cell_angstrom": [10.5, 10.5, 30.0], "elements": "O Si O Si O O Si Si O Si O Si O O O O Si O O O O Si Si O O O Si O O O O O Si O O O O Si O O O O Si O O Si Si Si O O O Si O O Si O O O O O O Si Si O O O O O Si Si Si Si O Hf O O Hf O O O Hf Hf O O O Hf O Hf O Hf O O Hf O O O O Hf O O O O O Hf Hf O O Hf Hf O O Hf Hf O Hf O O Hf O O O O O O O O Hf O Hf O Hf O O O O O O Hf O O O Hf Hf Hf Nb O O Nb O Ba Ba O O O O Nb Ba Nb O Ba O O O O O O", "tags": "0011100001111100010101111001100101010111011010111111001101100000000000111122222221121211112122221211111121212222222221211112222111221212111121111111111111111111111111", "positions_angstrom": [[10.264, 2.8, 5.503], [2.263, 7.018, 7.048], [7.998, 4.383, 11.756], [5.804, 0.987, 11.684], [3.984, 9.0, 9.94], [3.798, 2.827, 8.292], [10.419, 5.594, 7.543], [8.931, 3.667, 6.012], [3.517, 6.931, 6.044], [3.968, 5.174, 11.601], [4.544, 1.171, 10.445], [3.505, 2.712, 9.891], [0.16, 0.383, 13.724], [5.599, 0.82, 13.262], [2.628, 7.058, 8.628], [5.298, 7.05, 7.868], [6.586, 6.3, 8.461], [9.125, 7.629, 13.81], [7.691, 7.498, 8.526], [9.229, 7.141, 10.909], [1.378, 5.684, 6.864], [9.779, 0.274, 12.417], [6.028, 10.489, 14.674], [8.988, 2.612, 9.974], [8.757, 9.506, 12.149], [4.754, 1.205, 6.351], [3.985, 2.627, 6.688], [6.204, 10.069, 10.977], [3.741, 3.982, 17.241], [5.816, 10.239, 8.322], [1.142, 0.468, 6.133], [2.963, 4.797, 12.743], [9.658, 3.0, 8.573], [0.266, 0.259, 11.088], [2.437, 2.69, 6.14], [5.287, 1.877, 18.463], [10.167, 6.987, 8.32], [8.617, 7.874, 12.299], [4.228, 4.048, 10.441], [6.652, 2.269, 11.283], [7.506, 3.908, 5.226], [1.503, 8.449, 10.579], [5.097, 10.116, 9.784], [3.308, 9.922, 7.443], [2.19, 3.549, 15.034], [5.055, 7.336, 6.281], [0.472, 9.609, 9.984], [9.097, 7.648, 9.344], [6.528, 5.73, 9.973], [8.954, 1.773, 12.362], [9.465, 9.19, 9.526], [6.87, 5.607, 11.558], [1.452, 8.335, 6.54], [1.031, 9.946, 8.54], [2.899, 7.769, 10.049], [2.144, 2.419, 10.557], [5.306, 8.948, 6.058], [3.578, 6.645, 10.976], [7.452, 9.066, 17.254], [5.923, 6.235, 5.416], [10.247, 4.506, 8.725], [1.723, 9.815, 7.118], [6.281, 4.722, 5.987], [6.855, 5.044, 7.476], [4.933, 3.802, 6.059], [8.547, 2.899, 7.395], [9.44, 5.187, 6.322], [0.447, 2.175, 7.988], [0.943, 2.064, 6.419], [4.836, 10.209, 7.016], [4.868, 1.014, 17.144], [8.175, 2.797, 11.356], [5.944, 10.045, 19.537], [0.649, 9.215, 19.573], [0.625, 6.383, 24.711], [0.62, 8.825, 24.772], [9.374, 2.437, 24.35], [2.37, 6.432, 22.752], [4.12, 6.382, 24.709], [2.372, 1.184, 22.768], [2.37, 7.678, 24.341], [3.999, 3.965, 19.22], [2.215, 2.704, 18.955], [9.371, 9.157, 22.959], [9.535, 8.05, 19.099], [5.873, 2.437, 24.35], [4.157, 7.774, 20.892], [5.802, 1.229, 20.603], [4.92, 9.388, 14.995], [2.382, 6.654, 20.664], [5.868, 6.436, 22.752], [2.309, 10.499, 19.179], [0.624, 5.019, 23.234], [2.371, 3.902, 22.953], [7.622, 8.825, 24.774], [0.622, 3.581, 24.769], [7.772, 0.036, 21.107], [9.371, 7.68, 24.343], [9.434, 2.785, 19.118], [9.582, 3.971, 14.968], [7.482, 7.711, 20.53], [5.871, 4.908, 19.158], [4.022, 0.016, 21.112], [9.365, 6.682, 20.632], [4.122, 10.271, 23.25], [0.633, 7.814, 21.025], [9.374, 6.432, 22.755], [0.614, 4.0, 19.492], [7.623, 10.273, 23.253], [5.873, 3.907, 22.955], [7.623, 1.139, 24.727], [2.372, 2.434, 24.35], [0.622, 10.271, 23.251], [9.375, 3.903, 22.951], [7.625, 5.019, 23.232], [0.625, 1.138, 24.727], [4.12, 8.823, 24.771], [9.352, 1.404, 20.635], [4.123, 1.137, 24.726], [4.146, 2.52, 20.705], [4.132, 5.263, 21.064], [3.787, 7.266, 16.189], [0.574, 0.037, 21.119], [5.873, 9.161, 22.963], [7.625, 3.582, 24.765], [5.872, 1.188, 22.768], [5.871, 7.679, 24.341], [0.911, 1.46, 16.559], [7.816, 9.26, 19.245], [0.611, 4.18, 17.339], [4.121, 5.018, 23.234], [2.371, 9.157, 22.96], [7.668, 5.264, 21.054], [9.373, 1.184, 22.769], [7.907, 3.966, 17.227], [7.62, 6.384, 24.705], [2.283, 8.025, 19.093], [2.356, 1.419, 20.627], [9.405, 5.33, 19.092], [6.56, 7.169, 15.701], [4.121, 3.58, 24.766], [7.762, 4.072, 19.308], [4.006, 9.215, 19.445], [5.775, 6.522, 20.518], [9.449, 4.788, 16.532], [7.392, 2.488, 20.506], [9.436, 0.076, 19.064], [5.288, 8.111, 16.649], [7.526, 9.885, 14.642], [1.949, 9.885, 15.48], [8.922, 1.232, 16.366], [0.554, 5.303, 21.101], [5.312, 7.627, 18.603], [9.208, 6.63, 16.339], [7.192, 7.054, 12.228], [2.128, 2.863, 16.692], [4.402, 5.055, 14.998], [8.49, 8.279, 15.611], [5.476, 5.228, 12.306], [1.019, 3.164, 12.815], [3.513, 1.449, 16.395], [2.35, 5.213, 19.281], [6.034, 1.076, 15.945], [9.911, 9.241, 16.118], [0.642, 2.549, 20.952], [4.514, 9.918, 17.48]]}, "structure_after_r2SCAN": {"cell_angstrom": [10.5, 10.5, 30.0], "elements": "O Si O Si O O Si Si O Si O Si O O O O Si O O O O Si Si O O O Si O O O O O Si O O O O Si O O O O Si O O Si Si Si O O O Si O O Si O O O O O O Si Si O O O O O Si Si Si Si O Hf O O Hf O O O Hf Hf O O O Hf O Hf O Hf O O Hf O O O O Hf O O O O O Hf Hf O O Hf Hf O O Hf Hf O Hf O O Hf O O O O O O O O Hf O Hf O Hf O O O O O O Hf O O O Hf Hf Hf Nb O O Nb O Ba Ba O O O O Nb Ba Nb O Ba O O O O O O", "tags": "0011100001111100010101111001100101010111011010111111001101100000000000111122222221121211112122221211111121212222222221211112222111221212111121111111111111111111111111", "positions_angstrom": [[10.264, 2.8, 5.503], [2.263, 7.018, 7.048], [7.94, 4.348, 11.732], [5.779, 0.955, 11.643], [3.985, 8.964, 9.928], [3.798, 2.827, 8.292], [10.419, 5.594, 7.543], [8.931, 3.667, 6.012], [3.517, 6.931, 6.044], [3.909, 5.145, 11.596], [4.498, 1.129, 10.423], [3.464, 2.678, 9.876], [-0.034, 0.232, 13.732], [5.579, 0.747, 13.206], [2.628, 7.058, 8.628], [5.298, 7.05, 7.868], [6.586, 6.3, 8.461], [9.129, 7.494, 13.698], [7.691, 7.498, 8.526], [9.238, 7.09, 10.866], [1.378, 5.684, 6.864], [9.668, 0.2, 12.382], [5.958, 10.228, 14.514], [8.973, 2.619, 9.966], [8.683, 9.432, 12.039], [4.754, 1.205, 6.351], [3.985, 2.627, 6.688], [6.205, 10.054, 10.93], [3.432, 3.632, 17.022], [5.816, 10.239, 8.322], [1.142, 0.468, 6.133], [2.889, 4.738, 12.71], [9.658, 3.0, 8.573], [0.223, 0.24, 11.097], [2.437, 2.69, 6.14], [4.903, 1.518, 18.228], [10.167, 6.987, 8.32], [8.578, 7.813, 12.236], [4.163, 4.015, 10.443], [6.579, 2.262, 11.215], [7.506, 3.908, 5.226], [1.494, 8.452, 10.58], [5.079, 10.093, 9.77], [3.308, 9.922, 7.443], [1.924, 3.235, 14.785], [5.055, 7.336, 6.281], [0.461, 9.608, 9.984], [9.097, 7.646, 9.333], [6.489, 5.685, 9.942], [8.833, 1.682, 12.302], [9.463, 9.185, 9.496], [6.811, 5.568, 11.534], [1.452, 8.335, 6.54], [1.031, 9.946, 8.54], [2.883, 7.758, 10.055], [2.078, 2.357, 10.468], [5.306, 8.948, 6.058], [3.527, 6.623, 10.985], [7.16, 8.743, 16.972], [5.923, 6.235, 5.416], [10.247, 4.506, 8.725], [1.723, 9.815, 7.118], [6.281, 4.722, 5.987], [6.855, 5.044, 7.476], [4.933, 3.802, 6.059], [8.547, 2.899, 7.395], [9.44, 5.187, 6.322], [0.447, 2.175, 7.988], [0.943, 2.064, 6.419], [4.836, 10.209, 7.016], [4.595, 0.665, 16.875], [8.106, 2.764, 11.328], [5.568, 9.675, 19.212], [0.273, 8.796, 19.207], [0.244, 5.957, 24.384], [0.239, 8.398, 24.446], [8.994, 2.011, 24.023], [1.99, 6.006, 22.425], [3.74, 5.956, 24.382], [1.991, 0.758, 22.441], [1.99, 7.252, 24.014], [3.641, 3.56, 19.009], [1.89, 2.307, 18.673], [8.991, 8.731, 22.632], [9.125, 7.644, 18.813], [5.493, 2.01, 24.023], [3.799, 7.358, 20.529], [5.423, 0.833, 20.306], [4.848, 9.099, 14.683], [2.01, 6.259, 20.334], [5.488, 6.01, 22.425], [1.948, 10.088, 18.837], [0.243, 4.593, 22.907], [1.991, 3.476, 22.626], [7.242, 8.399, 24.448], [0.242, 3.155, 24.442], [7.402, -0.383, 20.789], [8.991, 7.254, 24.016], [9.068, 2.372, 18.788], [9.306, 3.772, 14.652], [7.112, 7.304, 20.279], [5.509, 4.506, 18.854], [3.641, -0.416, 20.774], [8.998, 6.258, 20.313], [3.741, 9.845, 22.924], [0.271, 7.401, 20.668], [8.994, 6.006, 22.429], [0.256, 3.581, 19.185], [7.243, 9.846, 22.926], [5.493, 3.481, 22.628], [7.243, 0.713, 24.4], [1.992, 2.008, 24.024], [0.241, 9.845, 22.924], [8.995, 3.476, 22.624], [7.245, 4.593, 22.905], [0.245, 0.711, 24.4], [3.74, 8.397, 24.444], [8.984, 0.995, 20.316], [3.743, 0.711, 24.399], [3.767, 2.102, 20.467], [3.766, 4.856, 20.746], [3.596, 6.945, 15.84], [0.208, -0.393, 20.776], [5.493, 8.735, 22.636], [7.245, 3.156, 24.438], [5.492, 0.762, 22.441], [5.491, 7.253, 24.014], [0.774, 1.031, 16.404], [7.431, 8.865, 19.01], [0.267, 3.736, 17.032], [3.741, 4.592, 22.907], [1.99, 8.731, 22.633], [7.318, 4.837, 20.716], [8.992, 0.757, 22.443], [7.556, 3.619, 16.888], [7.24, 5.958, 24.378], [1.927, 7.612, 18.745], [1.981, 0.982, 20.312], [9.046, 4.916, 18.745], [6.39, 6.816, 15.435], [3.741, 3.154, 24.44], [7.392, 3.661, 18.979], [3.643, 8.813, 19.102], [5.425, 6.121, 20.199], [9.133, 4.457, 16.275], [7.03, 2.068, 20.176], [9.054, -0.325, 18.758], [5.096, 7.779, 16.326], [7.457, 9.643, 14.458], [1.804, 9.496, 15.281], [8.814, 0.936, 16.202], [0.166, 4.885, 20.779], [5.069, 7.268, 18.277], [8.992, 6.31, 16.137], [7.139, 7.035, 12.13], [1.89, 2.506, 16.427], [4.353, 4.627, 14.923], [8.345, 8.004, 15.51], [5.421, 5.186, 12.276], [0.817, 3.246, 12.62], [3.359, 1.183, 15.983], [1.974, 4.805, 18.982], [5.901, 0.72, 15.844], [9.775, 8.888, 16.129], [0.267, 2.126, 20.631], [4.166, 9.573, 17.143]]}, "run_times": ["melt and quench of 2 cells with the learned potential PET-MAD, 64 runs (166 atoms): 2,887 to 5,037 s each on 4 vCPUs (AMD EPYC, Intel Xeon).", "r²SCAN relaxation, 128 runs (166 atoms): 111 to 1,310 s each on 16 vCPUs (AMD EPYC, Intel Xeon).", "HSE06 single point, 4 runs (166 atoms): 377 to 458 s each on 16 vCPUs (AMD EPYC)."]}